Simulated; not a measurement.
{"formula": "K3Li2AuF9", "space_group": "C2/m", "property": "effective masses", "method": {"name": "r²SCAN without spin–orbit coupling or phonons, as the bare bands' conductivity masses, averaged over each edge's carriers at 300 K", "program": "The DFT code and BoltzTraP2 26.3.1"}, "notes": ["A carrier's mass is the harmonic mean over directions.", "The distance to the next band is the least at one k-point, among the states within 0.1 eV of the edge.", "The masses are averaged over magnetic domains.", "The moments are held in their order, which a real crystal may have lost at 300 K. Another order, even of nearly the same energy, can halve or double a heavy mass.", "Values are capped at 50 mₑ. A heavier mass is only rough, and the interpolation's noise can make it far too light.", "The remaining notes are on the crystal's structure and ground state.", "r²SCAN can choose the wrong magnetic order, or give one to a crystal that really has none."], "caution": "Some of these results are doubtful; see the notes after them.", "structure": {"cell": {"a": 9.904, "b": 5.749, "c": 7.257, "beta": 90.79}, "sites": [["K", "2a", 0, 0, 0], ["K", "4i", 0.3376, 0, 0.2936], ["Li", "4i", 0.3342, 0, 0.8889], ["Au", "2c", 0, 0, 0.5], ["F", "2b", 0, 0.5, 0], ["F", "4e", 0.25, 0.25, 0], ["F", "4i", 0.1489, 0, 0.6713], ["F", "8j", 0.0932, 0.2511, 0.3465]], "relaxed_in": "r²SCAN", "starting_structure": "a calculated one from the Alexandria database"}, "values": {"electron_mass_mₑ": 4.8, "electron_masses_by_direction_mₑ": {"at 7° from the normal to the bc plane": 3.1, "along b": 5.3, "at 7° from c": 8.6}, "electron_density_of_states_mass_mₑ": 3.7, "effective_density_of_conduction_states_at_300_K_per_cm3": 1.8e+20, "distance_to_the_next_conduction_band_of_its_spin_eV": 0.36, "hole_mass_mₑ": 42, "hole_masses_by_direction_mₑ": {"at 22° from c": 25, "along b": 40, "at 14° from [101]": "over 50"}, "hole_density_of_states_mass_mₑ": 16, "effective_density_of_valence_states_at_300_K_per_cm3": 1.5e+21, "distance_to_the_next_valence_band_of_its_spin_eV": 0.51}, "ground_state": {"method": "r²SCAN", "program": "dft", "energy_above_hull_meV_per_atom": 31, "magnetic_order": "antiferromagnetic"}, "notes_on_the_results": {"notes": ["Holes: 24.7 mₑ at 22° from c, 40.1 along b and 160 at 14° from [101], with a harmonic mean of 41.9. Their density-of-states mass, with all bands and valleys, is 15.5 mₑ. At the edge's own wavevector, the next band of its spin lies 0.80 eV lower. Among the states within 0.1 eV of the edge, that vertical distance falls to about 0.51 eV.", "The gap of these bands, 0.63 eV, is well under HSE06's, 2.01, so their edges may be other states than the real ones, or have other shapes.", "The magnetic cell is twice as large as the crystal's primitive cell. That folds the bands, so the next band can be the same one, brought from another wavevector.", "The remaining notes are on the crystal's structure and ground state.", "The crystal's relaxation began in space group P-3m1 with 15 atoms in the primitive cell, and didn't keep that symmetry.", "Without a U, the gap in r²SCAN of a compound with moments on an open d shell can be several times too narrow."], "on_the_method": {"known_error": "We have no test on magnets or on bands as narrow as its electrons' and holes', whose masses depend strongly on the functional, and whose real carriers often hop as small polarons."}}, "run_times": {"this_property": ["r²SCAN single point with band energies, 4 runs (30 atoms, 96 k-points, spin-polarised): from 95 s (bands at 61 k-points) to 4.0 min (bands at 295 k-points) on 16 vCPUs (Intel Xeon), summing to 12 min.", "BoltzTraP2, band interpolation and Boltzmann transport (30 atoms, 6 bands, 316 irreducible k-points): 3 s on 4 vCPUs (AMD EPYC).", "Together these used 3.3 vCPU-hours."]}}